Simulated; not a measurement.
{"formula": "GdPtGe", "space_group": "Pnma", "property": "Mössbauer parameters", "of": {"nucleus": "155Gd"}, "method": {"name": "r²SCAN", "program": "dft", "known_error": "In our tests its isomer shifts missed 17 measured ones by 0.02 mm/s on average, of a range of 0.7."}, "notes": ["The parameters are for atoms at rest. Velocities are for the γ ray of 86.5 keV. The coupling is eQVzz, for the ground level's tabulated quadrupole moment Q of +1270 mb (Stone, IAEA, INDC(NDS)-0833, 2021).", "The isomer shift is against a source in SmPd₃, from the density at the nucleus by a straight line that is fitted to the measured shifts of 17 sites. Thirteen of those sites are in closely related silicides, and none is in an oxide. In our tests on three metals, Vzz was 0.4 to 1.6 times the measured one.", "Spin–orbit coupling is left out, which can move the gradients at and beside Gd and Pt. In our tests it moved some heavy elements' by next to nothing, and Bi's in Bi₂Se₃ by over half.", "The gradients are those of the magnetic state, whose order, uneven filling of the orbitals or slight distortion can give a site a gradient or an asymmetry that the structure's symmetry forbids.", "The remaining notes are on the crystal's structure and ground state.", "A real form can lie above another if it is made at high pressure or temperature. DFT can also misrank two forms, as r²SCAN puts rutile above anatase, and hcp Co above bcc.", "r²SCAN can choose the wrong magnetic order in a metal."], "caution": "The crystal's structure or ground state is in some doubt; see the notes after the results.", "values": {"sites": {"Gd": {"isomer_shift_mm_per_s": 0.47, "quadrupole_coupling_mm_per_s": 0.72, "Vzz_1e21_V_per_m2": 1.64, "asymmetry": 0.55, "Vzz_axis": "towards a neighbouring Ge"}}}, "structure": {"cell": {"a": 7.117, "b": 4.384, "c": 7.607}, "sites": [["Gd", "4c", 0.004, 0.25, 0.2045], ["Pt", "4c", 0.2956, 0.25, 0.916], ["Ge", "4c", 0.1888, 0.25, 0.5881]], "relaxed_in": "r²SCAN", "starting_structure": "a calculated one from the Materials Project"}, "ground_state": {"method": "r²SCAN", "program": "dft", "energy_above_hull_meV_per_atom": 14, "magnetic_order": "antiferromagnetic", "kind_of_order_is_decided_in_this_method": false}, "notes_on_the_results": {"notes": ["No hyperfine field is given, since in our tests at Eu and Gd its contact part was 3 to 8 times the whole measured field.", "The remaining notes are on the crystal's structure and ground state.", "The crystal lies 14 meV per atom above another structure of this formula, one built by analogy with a form of SmPtGe, in space group Pmmn.", "The magnetic order is undecided, since the lowest states are too close to rank with confidence."]}, "run_times": {"this_property": ["r²SCAN single point with electric field gradients, 2 runs (24 atoms, spin-polarised): 3.6 min (200 k-points) and 14 min (420 k-points) on 16 vCPUs (AMD EPYC)."]}}